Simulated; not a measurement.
{"formula": "Pd3AgAu12", "space_group": "P4/mmm", "property": "relaxed structure and formation energy", "method": {"name": "r²SCAN", "program": "dft", "known_error": "On alloys and other crystals with few anions or none in our tests, it missed measured formation enthalpies by 0.05 eV per atom and volumes by 1.5% on average. Its competing phases and elements may have used any of our builds. Put on one zero, their energies agreed within 0.13 meV per atom in nine of ten, but about one magnetic run in fifty ended in another state."}, "notes": ["A learned potential took the relaxation's first steps, and DFT finished it. No distortion of lower symmetry was looked for, except any that an order of spins or orbitals brings, so the crystal may be unstable against one.", "The values with spin–orbit coupling rest on a further run, with no atom moved. All the others leave it out.", "The hull is built from a list of measured and predicted phases of these elements, in the same method. Most of those were relaxed by a learned potential and then loosely by DFT, which in a few left the potential's cell as it was.", "In our tests the cohesive energies of 22 transition metals missed by 0.4 eV per atom on average, and a compound carries its elements' errors in proportion.", "The states at the Fermi level are averaged over about 0.1 eV.", "A label such as Pd1 counts that element's sites, in the structure's order.", "The formation energy is relative to fcc Pd (ferromagnetic in r²SCAN, unlike the real metal; the moments lower that metal by about 10 meV per Pd atom), fcc Ag and fcc Au.", "Our list of phases has no other structure of this formula, so none was compared."], "structure": {"cell": {"a": 4.088, "c": 16.253}, "sites": [["Pd", "1a", 0, 0, 0], ["Pd", "2g", 0, 0, 0.2483], ["Ag", "1b", 0, 0, 0.5], ["Au", "1c", 0.5, 0.5, 0], ["Au", "1d", 0.5, 0.5, 0.5], ["Au", "2h", 0.5, 0.5, 0.2481], ["Au", "4i", 0, 0.5, 0.124], ["Au", "4i", 0, 0.5, 0.3723]], "relaxed_in": "r²SCAN", "before_relaxation": {"source": "a calculated one from the Alexandria database", "space_group": "P4/mmm", "cell": {"a": 4.126, "c": 16.401}, "sites": [["Pd", "1a", 0, 0, 0], ["Pd", "2g", 0, 0, 0.2483], ["Ag", "1b", 0, 0, 0.5], ["Au", "1c", 0.5, 0.5, 0], ["Au", "1d", 0.5, 0.5, 0.5], ["Au", "2h", 0.5, 0.5, 0.2481], ["Au", "4i", 0, 0.5, 0.124], ["Au", "4i", 0, 0.5, 0.3722]]}}, "values": {"formation_energy_eV_per_atom": -0.082, "energy_above_hull_meV_per_atom": 3, "cohesive_energy_eV_per_atom": 3.6, "band_gap_eV": 0.0, "states_at_fermi_level_per_eV_per_atom": 0.35, "unenhanced_sommerfeld_coefficient_mJ_per_K2_per_mol_of_atoms": 0.83, "density_g_per_cm3": 17.06, "volume_Å3_per_atom": 16.97, "magnetic_order": "none", "formation_energy_with_spin_orbit_eV_per_atom": -0.086, "band_gap_with_spin_orbit_eV": 0.0, "states_at_fermi_level_with_spin_orbit_per_eV_per_atom": 0.36, "dimensions_of_bonding": 3, "is_polar": false, "nearest_neighbours_Å": {"Au–Au": 2.87, "Pd–Au": 2.87, "Ag–Au": 2.89}, "neighbours": {"Pd1 and Pd2": "12 Au at 2.87 to 2.89 Å [cuboctahedron]", "Ag": "12 Au (4 at 2.89 and 8 at 2.91 Å) [cuboctahedron]", "Au1, Au3 and Au4": "8 Au at 2.87 to 2.89 Å and 4 Pd at 2.87 to 2.89 Å [cuboctahedron]", "Au2": "4 Ag at 2.89 Å and 8 Au at 2.91 Å [cuboctahedron]", "Au5": "2 Pd at 2.87 Å, 8 Au (2 at 2.87, 4 at 2.89 and 2 at 2.91 Å) and 2 Ag at 2.91 Å [cuboctahedron]"}, "lowest_mixture_of_other_formulas": [{"formula": "PdAu3", "space_group": "P4/mmm", "share_of_atoms": 0.75, "formation_energy_eV_per_atom": -0.094, "structure_is_by_analogy": true}, {"formula": "AgAu3", "space_group": "Pm-3m", "share_of_atoms": 0.25, "formation_energy_eV_per_atom": -0.06, "structure_is_from": "the Materials Project"}], "energy_above_that_mixture_meV_per_atom": 3}, "notes_on_the_results": {"notes": ["The relaxed crystal is itself among the listed phases, one from Alexandria.", "No lower state came from starting with parallel or opposed spins."]}, "run_times": {"relaxation_and_ground_state": ["The learned potential PET-MAD, first guess at the structure, which DFT may not use (16 atoms): 13 s on 4 vCPUs (AMD EPYC).", "r²SCAN single point, 6 runs (16 atoms): from 22 s (32 k-points, spin-polarised) to 46 s (144 k-points, spin-polarised, light settings) on 4 vCPUs (Intel Xeon), summing to 3.5 min.", "r²SCAN single point, 5 runs: from 14 s (16 atoms, 768 k-points) to 53 s (32 atoms, 72 k-points, spin-polarised, light settings) on 16 vCPUs (Intel Xeon), summing to 3.2 min.", "r²SCAN relaxation, 2 runs (16 atoms, 6 steps): 22 s (243 k-points) and 49 s (768 k-points) on 16 vCPUs (Intel Xeon).", "r²SCAN single point with band energies (16 atoms, 196 k-points, bands at 103 k-points): 25 s on 16 vCPUs (Intel Xeon).", "r²SCAN single point with density of states (16 atoms, 98 k-points, 784-point k-mesh for the density of states): 22 s on 16 vCPUs (Intel Xeon).", "r²SCAN+SOC single point with density of states (16 atoms, 98 k-points, 784-point k-mesh for the density of states): 1.7 min on 16 vCPUs (Intel Xeon).", "Together these used 2.1 vCPU-hours."]}}